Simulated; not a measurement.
{"formula": "HfNi4Ir", "space_group": "F-43m", "property": "electron–phonon coupling and superconductivity", "method": {"name": "An attempt at harmonic phonons and their coupling to the electrons by linear response in r²SCAN, without spin–orbit coupling, and then at the isotropic Eliashberg equations, with an assumed μ* of 0.13, the conventional value (arXiv:cond-mat/9604124), which we take at the phonons' root mean square energy", "program": "dft", "known_error": "In our tests on 39 superconductors it gave 0.3 to 5.5 times the measured transition temperature, and typically 1.3 times, on 20 its λ was typically 1.5 times the value inferred from experiment, and a few metals that hardly superconduct, or don't, got transitions of up to 12 K."}, "notes": ["Spin–orbit coupling is left out, which may matter with Ir."], "caution": "Some of these results are doubtful; see the notes after them.", "values": {"electron_phonon_coupling_lambda": null, "superconducting_temperature_K": null}, "structure": {"cell": {"a": 6.681}, "sites": [["Hf", "4a", 0, 0, 0], ["Ni", "16e", 0.6235, 0.6235, 0.6235], ["Ir", "4c", 0.25, 0.25, 0.25]], "relaxed_in": "r²SCAN", "starting_structure": "a calculated one from the Alexandria database"}, "ground_state": {"method": "r²SCAN", "program": "dft", "energy_above_hull_meV_per_atom": 1, "magnetic_order": "ferromagnetic"}, "notes_on_the_results": {"notes": ["No value is given. The ground state has moments, which a run in PBEsol didn't keep, and this calculation is of the crystal without them.", "The run's numbers follow all the same. They may be far off.", "The DFT code relaxed the crystal again in r²SCAN, where its volume is 0.4% smaller. Linear response gave its harmonic phonons and their coupling to the electrons, on a mesh that stands for a supercell 12 Å wide. The electrons' smearing of 0.4 eV, with which the phonons were calculated, can hide a weak charge-density wave. For the sums over the Fermi surface, the phonons and their coupling were interpolated onto a much denser mesh.", "Coupling: λ = 0.25, with 1.11 states per eV per atom at r²SCAN's Fermi level. The phonons that couple have a logarithmic mean of 19.1 meV and a root mean square of 23.1 meV, so λ⟨ω²⟩ = 134 meV². That product goes inversely as the mass of the atoms that move, so it weighs light atoms most, and compares the strength of scattering only between crystals of like masses. The highest phonon is 48.8 meV.", "Phonons under 17.4 meV give half of λ. By wavevector, the 42% of the zone that couples most strongly gives half. The three lowest of the 18 branches give 19%. By the atoms that move, Hf gives 0.04, Ni gives 0.16 and Ir gives 0.05.", "Transition: the isotropic Eliashberg equations give none down to 0.1 K with an assumed repulsion of μ* = 0.13, or even 0.10.", "The coupling makes the electrons 1 + λ = 1.25 times as heavy, and with that their heat capacity over the temperature is γ = 19.67 mJ/(mol K²) per formula unit. The bands alone give a plasma energy of E = 2.4 eV and a Fermi speed of v = 0.16 × 10⁶ m/s, in the mean over directions. With no isotropic transition, no gap, penetration depth or coherence length is given.", "With an eighth of the points on the mesh for the Fermi surface, λ comes out within 1%. The density of states on the mesh for the Fermi surface is 4% above the converged one, so λ is probably about as much too high. The figure that is given for the states at the Fermi level is the converged one, and not the mesh's. The phonons' own mesh wasn't refined. At q = (0.5, 0.5, 0.5) in the reciprocal axes of the cell that is given, where a distortion would double the primitive cell, the phonons are merely interpolated, so an instability there could be missed.", "The remaining notes are on the crystal's structure and ground state.", "DFT often gives a metal weak moments that the real one lacks, so this one's may not be real."]}, "run_times": {"this_property": ["r²SCAN single point, 2 runs (6 atoms): 6 s (5×5×5 k-mesh) and 12 s (11×11×11 k-mesh) on 4 vCPUs (Intel Xeon).", "r²SCAN relaxation (6 atoms, 8×8×8 k-mesh, 5 steps): 14 s on 4 vCPUs (Intel Xeon).", "r²SCAN DFPT electron–phonon coupling with its ground state, Boltzmann resistivity and Eliashberg equations (6 atoms, 432 k-points, 16-point q-mesh, 16,000-point fine k- and q-mesh): 41 min on 16 vCPUs (Intel Xeon).", "Together these used 11 vCPU-hours."]}}